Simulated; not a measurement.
{"formula": "Ga3AlSb4", "space_group": "P-43m", "property": "core-level shift in X-ray photoemission", "of": {"line": "Sb 3d", "reference": "antimony, in space group 166"}, "method": {"name": "r²SCAN without spin–orbit coupling, with a core electron taken out of one atom in a supercell of 32 atoms, and the valence electrons relaxed (ΔSCF). Our own script subtracts the reference crystal's result", "program": "VASP 6.6.1, with our DFT code and pydefect 0.10.1 for a charged supercell's images", "known_error": "In our tests on 31 lines of mostly covalent crystals with a gap and no oxygen or halogen, it missed the measured shifts by 0.3 eV on average, usually too high, and by about 0.9 in diamond, AlN and ZnS, while in ionic oxides most shifts were about 1 eV too high."}, "notes": ["The hole leaves the supercell charged. The screening part includes a correction of +0.16 eV for its periodic images, with the electrons' permittivity of 13.6 that our DFT code gives in r²SCAN.", "Counted from the valence band's top, as the known error's measurements of such crystals are too, a shift tells as much of that top as of the atom's charge. Counted from the Fermi level, as most spectra are, the line would lie higher by up to that top's real distance from the conduction band. The top is r²SCAN's, whose error differs between kinds of state, so a small shift between two crystals with unlike tops may be the functional's.", "If the valence band's top is mainly of the p states of Sb, spin–orbit coupling would raise it, and the shift with it, by tenths of an eV.", "A positive shift is a higher binding energy than the reference's. The initial-state part is from the level's depth in the ground state, and the screening part is positive where the hole is screened less well than in the reference. Satellites, vibrations and surfaces are left out.", "The level's depth is from the crystal's own cell, and the screening part from two runs of the supercell with the same settings, with the hole and without. There the hole's atom is a species of its own, and the others may have softer PAW files.", "The reference was calculated at its measured structure.", "The remaining notes are on the crystal's structure and ground state.", "Without spin–orbit coupling, a narrow gap in r²SCAN+rVV10 of a compound of Sb, Te, Hg or Tl can be too wide as well as too narrow.", "With spin–orbit coupling a gap in r²SCAN+rVV10 is usually too narrow, so it needn't be nearer the real one than the gap without."], "values": {"binding_energy_from_the_valence_band_top_eV": 527.67, "binding_energy_shift_eV": -0.53, "initial_state_part_eV": -0.93, "screening_part_eV": 0.4, "counted_from": "the valence band's top", "reference_counted_from": "the Fermi level"}, "structure": {"cell": {"a": 6.119}, "sites": [["Ga", "3c", 0, 0.5, 0.5], ["Al", "1a", 0, 0, 0], ["Sb", "4e", 0.2507, 0.2507, 0.2507]], "relaxed_in": "r²SCAN+rVV10", "starting_structure": "an ordered model of a disordered alloy, made by putting other elements into a structure from the Materials Project or the Crystallography Open Database and relaxing it with the learned potential PET-OMat"}, "ground_state": {"method": "r²SCAN+rVV10", "program": "our DFT code", "energy_above_hull_meV_per_atom": 2, "magnetic_order": "none"}, "run_times": {"this_property": ["Our DFT code, r²SCAN DFPT permittivity and Born charges with their ground state (8 atoms, 128 k-points, further k-points of its own for the field's response): 27 s on 16 vCPUs (AMD EPYC).", "pydefect, image-charge correction: 2 s on 4 vCPUs (AMD EPYC).", "Its runs, timed or not, include those on its reference."]}}